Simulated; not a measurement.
{"formula": "RbTl2UCl6", "space_group": "R3", "property": "magnetic ground state among collinear orders", "method": {"name": "r²SCAN+U (U = 1 eV on uranium)", "program": "dft", "known_error": "On oxides and halides of Ce and uranium we have tested it on only two measured magnets, which are too few to give its error."}, "notes": ["The moments are spins alone, and a site's is that within a sphere whose radius is about 0.4 of its atom's shortest bond.", "The values with spin–orbit coupling rest on a further run, with no atom moved and the spins started along c. All the others leave it out. A small change in an actinide's spin doesn't show that the coupling matters little.", "The moments on uranium are the spins alone, without the orbital moment, which opposes the spin and is usually as large or larger. The real moments on uranium, and their order, may be quite different, or they may vanish.", "In our tests on UO₂, CeO₂ and CeF₃, the gap in r²SCAN+U was about 1 to 3 eV too narrow (against the measured gaps in Chen and Kaltsoyannis, J. Phys. Chem. C 126, 11426, 2022; Lukens et al., Chemical Science, 2023; and Itoh et al., Journal of Luminescence, 2009).", "With spin–orbit coupling a gap in r²SCAN+U is usually too narrow, so it needn't be nearer the real one than the gap without."], "caution": "Some of these results are doubtful; see the notes after them.", "structure": {"cell": {"a": 7.968, "c": 19.894}, "sites": [["Rb", "3a", 0, 0, 0], ["Tl", "3a", 0, 0, 0.212], ["Tl", "3a", 0, 0, 0.7219], ["U", "3a", 0, 0, 0.5104], ["Cl", "9b", 0.0047, 0.7348, 0.6006], ["Cl", "9b", 0.0614, 0.3439, 0.1068]], "relaxed_in": "r²SCAN+U (U = 1 eV on uranium)", "starting_structure": "a calculated one from the Alexandria database"}, "values": {"magnetic_order": "ferromagnetic", "kind_of_order_is_decided_in_this_method": false, "net_moment_μB_per_formula_unit": 3.0, "magnetisation_T": 0.096, "site_moments_μB": {"U": 2.72}, "with_spin_orbit": {"sizes_of_spin_moments_μB": {"U": 2.61}, "net_spin_moment_μB_per_formula_unit": 2.9}, "without_it_on_the_same_k_points": {"sizes_of_spin_moments_μB": {"U": 2.72}, "net_spin_moment_μB_per_formula_unit": 3.0}, "list_of_orders": [{"order": "parallel spins", "energy_meV_per_magnetic_atom": 0}, {"order": "spins opposed in none of the U–U pairs at 7.97 Å and all at 8.07 Å", "energy_meV_per_magnetic_atom": 0.0}, {"order": "spins opposed in 2/3 of the U–U pairs at 7.97 Å and 1/3 at 8.07 Å", "energy_meV_per_magnetic_atom": 0.0}, {"order": "spins opposed in 2/3 of the U–U pairs at 7.97 Å and 2/3 at 8.07 Å", "energy_meV_per_magnetic_atom": 0.1}]}, "ground_state": {"method": "r²SCAN+U", "program": "dft", "energy_above_hull_meV_per_atom": 42}, "notes_on_the_results": {"notes": ["By their coarse meshes of k-points, the list's energies can be several meV off.", "The magnetic order is undecided, since the lowest states are too close to rank with confidence. One of them has opposed spins and no net moment, and the values are for another. The spins lie 8.0 Å or more apart and hardly couple, so they would be paramagnetic at all but the lowest temperatures.", "This is the lowest state found from five collinear starts. The list's distances and energies, per U, are from rougher runs with fewer k-points, on the structure relaxed from parallel spins. With the full k-points, and relaxed only where that promised a gain, the best other state lies within 0.1 meV per U of it. The list leaves out the state without moments, which lies at +2663.", "The electrons with a U may settle in several states, and this is the lowest that a search found in this cell."]}}